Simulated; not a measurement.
{"property": "formation energy and charge levels of a defect in a 2D semiconductor or insulator", "host": "monolayer GaTe (GaSe type)", "formula": "GaTe", "defect": "an adatom of Pd", "symbol": "Pd_ad", "series": ["Adatoms on monolayer GaTe, with what is put in changing", "Monolayers with Pd as an adatom, with the host changing"], "method": "Plane-wave PAW DFT in our DFT code, on a free-standing monolayer that repeats only in its plane, with no symmetry and no vibrations. r²SCAN+rVV10 made 95 rough relaxations in a cell of 36 sites at one k-point, from different sites, remade bonds, random moves and net spins, and from the lowest neutral shapes among 120 relaxations in a learned potential. The search had no starts from the learned potential PET-MAD. In 3,051 other cases its starts gave a neutral form over 0.1 eV (4% of a typical gap) below the other first starts' in 1.0%, and such a form of another defect in 2.4%. That test covered only neutral states. r²SCAN+rVV10 relaxed the lowest few at each charge in the main cell of 144 sites at Γ, and HSE06, which has no dispersion here, relaxed the lowest few of those, and each charge's shape at the next. r²SCAN+rVV10 also tried HSE06's lowest. rev-vdW-DF2 relaxed only r²SCAN+rVV10's lowest, or failing that HSE06's. Each of these three functionals has its own lattice, which is held. Forces were brought under 0.025 eV/Å. The charges from −2 to +2 were tried. The screened hybrid is a single point on HSE06's structure. It is r²SCAN with a share of exact exchange that follows the sheet's calculated screening, from 11% at short range to 100% at long range. Spin–orbit coupling is only in the values that name it, which are single points with any moment along the normal. Each listed charge's lowest state in the main cell was tested by our DFT code's search for lower electronic states. A charged cell is corrected to a lone defect by our own form of the dielectric-slab correction (after Komsa and others, Phys. Rev. X 4, 031044), with r²SCAN+rVV10's static polarisabilities and the far atoms' potentials.", "lab_check_and_known_error": "This kind missed its lab check for levels, sites and ionisation energies, and passed it for the type of doping. The levels were measured by tunnelling in Mo and W dichalcogenides on substrates, while these sheets are free, and are themselves uncertain by 0.1 to 0.35 eV. With spin–orbit shifts added, HSE06's one-electron levels missed 21 measured depths by 0.30 eV on average (14% of the gap, against a mark of 10%), mostly by being shallower, and ordered 87% of clearly different pairs rightly. Its charge transition levels missed 12 by 0.29 eV (15%), the screened hybrid's by 0.27 (14%), and both ordered only 55% rightly. HSE06 had the measured type of doping in 24 of 26 cases, and the site, shape or spin in 10 of 14, some of them measured on thicker crystals, and two hosts' ionisation energies missed by 3% on average. Before doubtful measurements were set aside those were 25 of 29, 10 of 15 and, for three hosts, 6%. No formation energy was checked against a measurement. In r²SCAN+rVV10, and mostly in Mo and W dichalcogenides, a cell about twice as large moved formation energies and levels by 0.02 eV on average (under 1% of the mean energy or gap), though a shallow carrier's can move by 0.2. In that functional VASP repeated 49 formation energies to 0.02 eV on average (0.7% of their mean size), and 99 levels to under 0.01 eV (0.3% of the gap). In 59 cases from across this kind, a search with three times the starts found an HSE06 state that was over 0.1 eV lower (4% of a typical gap) at 10 of 195 charges, by up to 0.85 eV, though at none in a Mo or W dichalcogenide.", "definitions": "A defect counts as named while its guests stay near their sites and no other atom leaves its own by most of a bond. Other defects of the same atoms, such as swaps, weren't searched in full. Charge transition levels are thermodynamic, between the lowest shapes and spins found at each charge, and include the weakly screened energy of charging a sheet in vacuum. Of the band gaps, only the screened hybrid's and G₀W₀'s have that energy too, so a level just beyond another method's edge (a negative depth) can be inside a free sheet's gap. The screened hybrid's depths can be a few tenths of an eV too large, as its gap is mostly wider than G₀W₀'s and lacks spin–orbit coupling. A substrate or a dielectric would narrow the gap, and make donors and acceptors shallower. A carrier spreads over the cell if its mean weight on the outer half of the atoms is over 60% of that on all. A charge that is only such a carrier isn't counted, and a method that doesn't hold a charge has no value for its levels. A defect that is positive at mid-gap acts as a donor, and one that is negative as an acceptor, while a neutral one may still be a deep trap. There two charges are given where a level lies within 0.1 eV, and a neutral defect's spread carrier counts as given up. The screening length is 2π times the in-plane polarisability. One-electron levels are Kohn–Sham eigenvalues above that method's valence band, aligned by the far atoms with no charge correction. They're among the ten bands on either side of the last filled one, less those that spread over the cell. Without spin or spin–orbit coupling each holds two electrons. HSE06's solid reservoirs have r²SCAN+rVV10's cells, which are scaled to its own minimum unless they hold layers, chains or molecules. In a limit that is rich in one of the host's elements, the monolayer sets the other's, and no further compound is considered. A method in which the monolayer is unstable against its elements has no such limits. Heights count from the bent sheet, and nearest atoms are in Å from the defect's middle, with z along the normal. Moments are Hirshfeld's. A small v is a vacancy.", "notes": ["HSE06 suits metals poorly, so its formation energies that rest on metallic Pd are less sure, though the levels don't rest on that. In HSE06, r²SCAN+rVV10 and rev-vdW-DF2 that metal has a cohesion of about 3.0, 4.4 and 4.0 eV an atom.", "In HSE06 and r²SCAN+rVV10 neutral Pd_ad is metastable, since the same atoms are lower as another defect, which is described at the end. No barrier between them was calculated, and no other neutral value is of that form.", "In HSE06 the level to the charge +2 lies well inside the valence band, and isn't listed.", "At the charge -2 the atoms ended in HSE06 as another defect than when neutral, or didn't settle, so the levels and the stable charges leave it out.", "In the screened hybrid the charge +1 is stable over less than 0.15 eV, which is within the method's error.", "In HSE06 the charge -1 is stable over less than 0.15 eV, which is within the method's error."], "host_values": {"lattice_constants_Å": {"HSE06": [4.091], "r²SCAN+rVV10": [4.064], "rev-vdW-DF2": [4.107]}, "bonds_in_HSE06_Å": {"Ga–Ga": [2.45], "Ga–Te": [2.67]}, "band_gap_eV": {"HSE06": 2.17, "screened hybrid": 2.83, "r²SCAN+rVV10": 1.85, "rev-vdW-DF2": 1.45, "r²SCAN+rVV10 with spin–orbit coupling": 1.71, "G₀W₀ from r²SCAN, on HSE06's structure": 2.87}, "valence_band_from_the_vacuum_eV": {"HSE06": -5.73, "screened hybrid": -6.09, "r²SCAN+rVV10": -5.54, "rev-vdW-DF2": -5.5, "r²SCAN+rVV10 with spin–orbit coupling": -5.41}, "static_screening_length_in_r²SCAN+rVV10_Å": 44.5, "carriers_trapped_by_the_perfect_sheet": {"about": "In the same cells and methods, the sheet with no defect was searched for a pair of holes or of electrons that traps itself, from joined atoms and broken bonds, and in HSE06 for a single carrier, from a few distortions. A positive depth means that they are lower trapped than in the band, and a negative one that the state is metastable. No barrier to trapping was calculated, and none of this was checked against a measurement.", "states": [{"carriers": "a hole", "structure_in_HSE06": "No bond is made or broken. The largest moment is 0.07 μB, on Te.", "transition": "(+1/0)", "above_the_valence_band_eV": {"HSE06": -0.29, "screened hybrid": 0.07}}]}, "formation_energy_eV_per_formula_unit": {"HSE06": -0.93, "r²SCAN+rVV10": -0.72, "rev-vdW-DF2": -0.58}}, "formation_energy_when_neutral_eV": {"caution": "Some of these results are doubtful; see the notes after them.", "from fcc Pd": {"HSE06": 0.79, "r²SCAN+rVV10": 1.49, "rev-vdW-DF2": 1.36}, "notes_on_the_results": {"caution": ["At the charge 0 the same atoms were 0.5 eV lower as another defect, in HSE06, which isn't counted."]}}, "energy_released_as_the_free_neutral_atom_joins_the_sheet_eV": {"HSE06": 2.16, "r²SCAN+rVV10": 2.93, "rev-vdW-DF2": 2.66}, "charge_with_the_Fermi_level_at_mid_gap": {"HSE06": "0", "screened hybrid": "0", "r²SCAN+rVV10": "0", "rev-vdW-DF2": "0"}, "charges_stable_within_the_gap": {"HSE06": [0, -1], "screened hybrid": [1, 0, -1]}, "charge_transition_levels": [{"transition": "(+1/0)", "caution": "Some of these results are doubtful; see the notes after them.", "from_the_vacuum_eV": {"HSE06": -5.89, "screened hybrid": -5.91, "r²SCAN+rVV10": -5.72, "rev-vdW-DF2": -5.68, "r²SCAN+rVV10 with spin–orbit coupling": -5.6}, "above_the_valence_band_eV": {"HSE06": -0.16, "screened hybrid": 0.18, "r²SCAN+rVV10": -0.19, "rev-vdW-DF2": -0.18, "r²SCAN+rVV10 with spin–orbit coupling": -0.19}, "below_the_conduction_band_eV": {"HSE06": 2.33, "screened hybrid": 2.65, "r²SCAN+rVV10": 2.03, "rev-vdW-DF2": 1.63, "r²SCAN+rVV10 with spin–orbit coupling": 1.9}, "notes_on_the_results": {"caution": ["In HSE06 and the screened hybrid the perfect sheet's own level for trapped holes is deeper than this one or within 0.2 eV of it, so in this step the defect holds them little better, if at all. At the charge 0 the same atoms were 0.5 eV lower as another defect, in HSE06, which isn't counted."]}}, {"transition": "(0/-1)", "caution": "Some of these results are doubtful; see the notes after them.", "from_the_vacuum_eV": {"HSE06": -3.66, "screened hybrid": -3.76, "r²SCAN+rVV10": -3.81, "rev-vdW-DF2": -4.06, "r²SCAN+rVV10 with spin–orbit coupling": -3.82}, "above_the_valence_band_eV": {"HSE06": 2.07, "screened hybrid": 2.33, "r²SCAN+rVV10": 1.73, "rev-vdW-DF2": 1.44, "r²SCAN+rVV10 with spin–orbit coupling": 1.59}, "below_the_conduction_band_eV": {"HSE06": 0.1, "screened hybrid": 0.5, "r²SCAN+rVV10": 0.12, "rev-vdW-DF2": 0.01, "r²SCAN+rVV10 with spin–orbit coupling": 0.12}, "notes_on_the_results": {"caution": ["At the charge 0 the same atoms were 0.5 eV lower as another defect, in HSE06, which isn't counted. At the charge -1 the same atoms were 0.5 eV lower as another defect, in r²SCAN+rVV10's rough search, which isn't counted."]}}], "agreement_of_the_methods": "HSE06, r²SCAN+rVV10 and rev-vdW-DF2 agree on the sign of the formation energy from the elements, and span 0.70 eV, or 47% of the largest. HSE06, screened hybrid, r²SCAN+rVV10 and rev-vdW-DF2 agree on its charge at mid-gap. From the vacuum, the 4 functionals' (+1/0) levels span 0.23 eV, or 11% of HSE06's gap. From the vacuum, the 4 functionals' (0/-1) levels span 0.40 eV, or 18% of HSE06's gap.", "states": [{"charge": 1, "method": "HSE06", "net_spin_μB": 1, "structure": "One Pd lies 1.01 Å beyond the sheet's outer plane of atoms, in line with a site of Ga along the normal, with 1 Ga at 2.43 Å and 3 Te at 2.60 and 2.71 (×2) Å. Of the host's atoms, these have drawn apart: Ga–Te from 2.67 to 3.13 Å.", "largest_moments_μB": ["Pd 0.38", "Te 0.20", "Te 0.06", "Te 0.05"], "Bader_charges_e": ["Pd -0.12"], "one_electron_levels_in_the_gap_eV": {"HSE06": ["0.34: down, empty, 46% on Te, 36% on Pd, 18% on Ga"], "r²SCAN+rVV10 with spin–orbit coupling": ["0.13: empty"]}, "charge_correction_eV": 0.67, "nearest_atoms": ["Pd 0.00 0.00 3.46", "Ga 0.24 0.14 1.05", "Te -2.12 -1.22 2.59", "Te 2.21 -1.21 2.44", "Te 0.05 2.52 2.44"], "next_states_found": [{"higher_by_eV": {"HSE06": 0.12}, "net_spin_μB": 1, "structure": "One Pd lies 1.48 Å beyond the sheet's outer plane of atoms, with 3 Te at 2.67 (×2) and 2.91 Å."}]}, {"charge": 0, "method": "HSE06", "net_spin_μB": 0, "structure": "One Pd lies 1.02 Å beyond the sheet's outer plane of atoms, in line with a site of Ga along the normal, with 1 Ga at 2.35 Å and 3 Te at 2.69 Å.", "Bader_charges_e": ["Pd -0.25"], "one_electron_levels_in_the_gap_eV": {"HSE06": ["0.00 (×2): filled, 54% on Te, 27% on Ga, 19% on Pd"], "r²SCAN+rVV10 with spin–orbit coupling": ["0.06 (×2): filled", "0.17 (×2): filled"]}, "nearest_atoms": ["Pd 0.00 0.00 3.52", "Ga 0.00 0.00 1.17", "Te 0.00 2.50 2.54", "Te 2.16 -1.25 2.54", "Te -2.17 -1.25 2.54"]}, {"charge": -1, "method": "HSE06", "net_spin_μB": 1, "structure": "One Ga lies 0.50 Å inwards and 1.28 Å sideways from a site of Ga, with 1 Pd at 2.36 Å, 1 Ga at 2.48 Å and 2 Te at 2.99 Å. From it, that site's other neighbours are 1 Te at 4.47 Å. One Pd lies 1.44 Å outwards and 0.05 Å sideways from a site of Ga, with 1 Ga at 2.36 Å and 3 Te at 2.62 Å.", "largest_moments_μB": ["Ga 0.26", "Ga 0.13", "Te 0.09"], "Bader_charges_e": ["Ga +0.38", "Pd -0.39"], "one_electron_levels_in_the_gap_eV": {"HSE06": ["0.01: up, filled, 62% on Te, 37% on Ga", "0.24 (×2): up, filled, 55% on Te, 24% on Pd, 20% on Ga", "1.04: up, filled, 53% on Ga, 41% on Te, 6% on Pd", "0.03: down, filled, 61% on Te, 37% on Ga", "0.25: down, filled, 53% on Te, 29% on Pd, 19% on Ga", "0.32: down, filled, 57% on Te, 23% on Pd, 19% on Ga", "1.80: down, empty, 57% on Ga, 40% on Te"], "r²SCAN+rVV10 with spin–orbit coupling": ["0.23: filled", "0.27: filled", "0.35: filled", "0.38: filled", "0.81: filled", "1.31: empty"]}, "charge_correction_eV": 0.66, "nearest_atoms": ["Ga 0.75 0.43 0.78", "Pd -0.40 -0.23 2.74", "Ga -0.27 -0.16 -1.39", "Te -2.66 -1.53 2.89", "Te 1.87 -1.53 2.74", "Te -0.39 2.39 2.73", "Ga 3.69 -0.24 1.28", "Ga 1.64 3.32 1.28", "Ga 3.69 -0.23 -1.19", "Ga 1.65 3.31 -1.19", "Te 3.73 2.15 2.49", "Te 1.77 -1.44 -2.60", "Te -0.36 2.25 -2.60", "Ga -4.39 -0.26 1.40", "Ga -2.42 -3.67 1.40", "Ga -2.37 3.34 1.28", "Ga 1.71 -3.72 1.28"]}], "lowest_neutral_shapes_of_the_search": [{"method": "r²SCAN+rVV10, roughly, in the small cell", "above_the_lowest_eV": 0.0, "net_spin_μB": 0, "structure": "One Pd lies 0.82 Å beyond the sheet's outer plane of atoms, bridging two atoms, with 1 Ga at 2.31 Å and 3 Te at 2.53 and 2.71 (×2) Å. Of the host's atoms, these have drawn apart: Ga–Te from 2.66 to 3.40 Å."}, {"method": "r²SCAN+rVV10, roughly, in the small cell", "above_the_lowest_eV": 0.05, "net_spin_μB": 0, "structure": "One Pd lies 0.70 Å beyond the sheet's outer plane of atoms, in a hollow, with 1 Ga at 2.32 Å and 2 Te at 2.52 and 2.54 Å. Of the host's atoms, these have drawn apart: Ga–Te from 2.66 to 3.31 Å."}, {"method": "r²SCAN+rVV10, roughly, in the small cell", "above_the_lowest_eV": 0.38, "net_spin_μB": 0, "structure": "One Pd lies 1.41 Å beyond the sheet's outer plane of atoms, in a hollow, with 3 Te at 2.63 and 2.70 (×2) Å."}], "the_same_neutral_atoms_as_another_defect": {"lower_by_eV": {"HSE06": 0.51, "r²SCAN+rVV10": 0.75}, "method": "HSE06", "net_spin_μB": 0, "structure": "One Pd lies 1.72 Å from the sheet's middle plane, in a hollow, with 3 Ga at 2.50 Å and 3 Te at 2.69 Å."}, "run_times": ["r²SCAN+rVV10 single point in our DFT code (36 atoms): 15 s on 4 vCPUs (AMD EPYC).", "r²SCAN+rVV10 rough relaxations of the search, up to eight in turn, in our DFT code, 18 runs (37 atoms): 54 to 2,174 s each on 4 vCPUs (AMD EPYC 9755).", "relaxations with a learned potential, and not DFT (37 atoms): 10 s on one shared H100.", "r²SCAN+rVV10 single point in our DFT code, 7 runs (144 to 145 atoms): 76 to 401 s each on 16 vCPUs (AMD EPYC, AMD EPYC 9755, Intel Xeon 6975P-C).", "r²SCAN+rVV10 relaxation in our DFT code, 11 runs (145 atoms): 252 to 2,463 s each on 16 vCPUs (AMD EPYC 9755, Intel Xeon 6975P-C).", "r²SCAN+rVV10 relaxation in our DFT code, in which at least one calculation stopped for want of memory, 3 runs (145 atoms): 568 to 977 s each on 16 vCPUs (AMD EPYC 9755).", "r²SCAN+rVV10 relaxation in our DFT code, 3 runs (145 atoms): 21 to 35 s each on one H100.", "HSE06 single point in our DFT code (144 atoms): 19 s on one H200.", "HSE06 relaxation in our DFT code, 18 runs (145 atoms): 15 to 55 s each on one H100.", "r²SCAN+rVV10 search for a lower electronic state in our DFT code, in which at least one calculation stopped for want of memory, 4 runs (145 atoms): 515 to 569 s each on 16 vCPUs (AMD EPYC 9755, Intel Xeon 6975P-C).", "r²SCAN+rVV10 search for a lower electronic state in our DFT code, 4 runs (145 atoms): 21 to 42 s each on one H100.", "HSE06 search for a lower electronic state in our DFT code, 6 runs (145 atoms): 56 to 122 s each on one H100.", "screened hybrid single point in our DFT code (144 atoms): 62 s on one H200.", "screened hybrid single point with a search for a lower electronic state in our DFT code, 5 runs (145 atoms): 85 to 218 s each on one H100.", "rev-vdW-DF2 single point in our DFT code (144 atoms): 58 s on 16 vCPUs (AMD EPYC).", "rev-vdW-DF2 relaxation with a search for a lower electronic state in our DFT code, 5 runs (145 atoms): 242 to 827 s each on 16 vCPUs (AMD EPYC 9755, Intel Xeon 6975P-C).", "r²SCAN+rVV10 spin–orbit single point in our DFT code (144 atoms): 23 s on one H200.", "r²SCAN+rVV10 spin–orbit single point with a search for a lower electronic state in our DFT code, 5 runs (145 atoms): 30 to 65 s each on one H100.", "r²SCAN+rVV10 search for a lower electronic state in our DFT code, 2 runs (145 atoms): 1,038 to 1,154 s each on 16 vCPUs (AMD EPYC 9755, Intel Xeon Platinum 8375C)."]}